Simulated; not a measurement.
{"formula": "Ca2Nb2O7", "space_group": "P2_1", "property": "surface energy and band edges", "of": {"face": "(0 0 1)", "termination": "CaO, with O at 0.12 Å beneath it as cut"}, "method": {"name": "r²SCAN on a slab, with HSE06 for the band edges that are marked so", "program": "dft", "known_error": "In our tests on ten faces, ionisation energies were on average 0.4 eV off in HSE06 and 0.8 in r²SCAN, and up to 1.1 and 1.7 too low (MgO), and seven faces' affinities 0.3 and 0.4 eV off on average, and up to 0.9 and 1.2; the surface energy is untested."}, "notes": ["Those differ slightly, which adds to the error of any difference between the runs, and can by itself fail a check.", "The cut breaks 14.3 Ca–O (2.41 to 2.43 Å) bonds per nm², for the two new faces together.", "The slab is bare and stoichiometric. A learned potential (PET-OMat) chose its cut and starting positions, from which r²SCAN relaxed it, with its middle held. A reconstruction may have been missed.", "The remaining notes are on the crystal's structure and ground state.", "In a wide-gap oxide of Ti, V, Nb, Ta, Mo or W, the gap in r²SCAN is typically 0 to 15% below the measured edge of absorption, by our tests."], "values": {"surface_energy_J_per_m2": 0.51, "ionisation_energy_eV": 6.55, "electron_affinity_eV": 2.95, "ionisation_energy_hse06_eV": 7.33, "electron_affinity_hse06_eV": 2.72, "gap_at_face_eV": 3.6, "tensile_surface_stress_averaged_over_directions_N_per_m": -0.1, "outer_atoms_move_out_from_slab_middle_A": {"Ca": -0.23, "O": -0.16}}, "structure": {"cell": {"a": 7.677, "b": 5.484, "c": 13.432, "beta": 98.31}, "sites": [["Ca", "2a", 0.1398, 0, 0.0661], ["Ca", "2a", 0.23, 0.4196, 0.4144], ["Ca", "2a", 0.2829, 0.9034, 0.6233], ["Ca", "2a", 0.3581, 0.4278, 0.8982], ["Nb", "2a", 0.0323, 0.4177, 0.616], ["Nb", "2a", 0.0784, 0.9368, 0.823], ["Nb", "2a", 0.4119, 0.4411, 0.1742], ["Nb", "2a", 0.4739, 0.9171, 0.382], ["O", "2a", 0.0163, 0.0981, 0.6807], ["O", "2a", 0.05, 0.6866, 0.52], ["O", "2a", 0.0731, 0.206, 0.9047], ["O", "2a", 0.1171, 0.611, 0.7244], ["O", "2a", 0.1358, 0.716, 0.9269], ["O", "2a", 0.1729, 0.3327, 0.1941], ["O", "2a", 0.2225, 0.9837, 0.3899], ["O", "2a", 0.2716, 0.3151, 0.5873], ["O", "2a", 0.3269, 0.0067, 0.8022], ["O", "2a", 0.3664, 0.7328, 0.1149], ["O", "2a", 0.4128, 0.2374, 0.0617], ["O", "2a", 0.4277, 0.5947, 0.3215], ["O", "2a", 0.4608, 0.6849, 0.5213], ["O", "2a", 0.4964, 0.608, 0.7274]], "relaxed_in": "r²SCAN", "starting_structure": "a calculated one from the Materials Project", "slab": {"atoms": 88, "thickness_A": 26.6, "surface_cell": {"a": 5.48, "b": 7.68, "gamma": 90.0}}}, "ground_state": {"method": "r²SCAN", "program": "dft", "energy_above_hull_meV_per_atom": 0, "magnetic_order": "none"}, "run_times": {"this_property": ["The learned potential PET-OMat, first guess at the structure, which DFT may not use (44 atoms): 15 s on 4 vCPUs (AMD EPYC).", "The learned potential PET-OMat, screening and relaxations of candidate slabs, 4 runs: from 3.1 min (at most 128 atoms, 1 face) to 12 min (at most 200 atoms, 7 faces) on 16 vCPUs (AMD EPYC), summing to 27 min.", "r²SCAN relaxation in a fixed cell, 10 runs (cell with vacuum): from 31 s (44 atoms, 9 k-points, 6 steps) to 2.7 min (132 atoms, 6 k-points, 9 steps) on 16 vCPUs, summing to 17 min.", "r²SCAN single point, 17 runs: from 18 s (88 atoms, 3 k-points, cell with vacuum) to 1.7 min (132 atoms, 8 k-points, cell with vacuum) on 16 vCPUs, summing to 15 min.", "r²SCAN single point (44 atoms, 6 k-points, cell with vacuum): 71 s on 4 vCPUs (Intel Xeon).", "r²SCAN single point with band energies, 6 runs: from 17 s (44 atoms, 18 k-points, bands at 1 k-point) to 4.3 min (132 atoms, 8 k-points, bands at 18 k-points, cell with vacuum) on 16 vCPUs (AMD EPYC), summing to 17 min.", "r²SCAN single point with band energies (44 atoms, 12 k-points, bands at 1 k-point): 54 s on 4 vCPUs (Intel Xeon).", "HSE06 single point (44 atoms, 12 k-points): 48 s on 16 vCPUs (AMD EPYC).", "HSE06 single point, 2 runs (cell with vacuum): 6.8 min (44 atoms, 6 k-points) and 37 min (88 atoms, 3 k-points) on 16 vCPUs.", "HSE06 single point, 3 runs (88 atoms, 3 k-points, cell with vacuum): 12 to 16 min each on 32 vCPUs (AMD EPYC), summing to 44 min.", "Together these used 56 vCPU-hours.", "These runs were for 5 cuts of its faces together."]}}